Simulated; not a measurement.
{"film": "amorphous In–Ga oxide (In:Ga = 1:1)", "defect": "one added H", "method": "Plane-wave PAW DFT in VASP 6.6.1, with the potentials In_d, Ga_d_GW, Zn, O and H, at 450 eV, in a periodic amorphous cell of about 72 metal atoms, made self-consistent at the one k-point (¼, ¼, ¼). Each run begins with a rough one in PBEsol, which in a charged cell gives a BRMIX warning, as it starts from neutral atoms. Every run is a single point at a structure that r²SCAN relaxed in our DFT code, in a cell that a learned potential had quenched. A defect's structure is a minimum from a search about one site. It needn't be the lowest there, nor its charge the stable one. The cell has one defect for about 100 O, and a uniform background cancels any charge. Its O are matched to the perfect film's by the least movement, which also names any vacant site, and a distance from the defect is from the nearest of that site and its H. r²SCAN and LAK are meta-GGAs, and HSE06 is a screened hybrid. A quadrupole coupling, as NMR sees it, is C_Q = eQV_zz/h, where V_zz is the largest principal value in size of the electric field gradient at the nucleus, with the atoms at rest and no spin. η is that tensor's asymmetry, from 0 to 1, and near 1 the sign of C_Q means little. Q is 2.85783 for ²H, −25.58 for ¹⁷O, 772 for ¹¹⁵In, 107 for ⁷¹Ga and 122 for ⁶⁷Zn, in mb (Pyykkö, Mol. Phys. 116, 1328, 2018), the last good to 8%. The cores are frozen, so their polarisation is left out. The atoms described are any H, any hydroxyl's O, the nearest metal to any H on metal and, where electrons are trapped, the nearby metal or pair of metals whose spheres gain most s electrons in r²SCAN. Beside an H, those must also match the metals that hold the electrons in our DFT code. If that leaves no O or no metal, the most changed one is added, which is that within 4 Å whose 1s level the defect moves most, up or down. In, Ga and Zn count as bonded to O within 2.65, 2.35 and 2.5 Å, and to H within 2.45, 2.2 and 2.25, and H to O within 1.3.", "film's_making": "The film is modelled by 8 cubic, periodic and stoichiometric cells of 180 atoms, with no surface and no hydrogen of their own. A learned potential cooled each from a melt, at 10 K/ps from 1,900 to 700 K, at no pressure. r²SCAN relaxed the cells to zero pressure, though a cube keeps a shear stress of about 1 GPa, and aged them: it put a vacancy (neutral, and +2) or a proton at each O, or a hydride beside each metal atom, relaxed, undid that and relaxed again, and kept any form that was over 0.04 eV lower with no O–O or metal–metal bond. A wider search can still find lower ones. A sputtered or ALD film isn't made so, and its structure may differ.", "known_errors": "Against PySCF's r²SCAN with all electrons in 11 small molecules, the gradients at In, Ga and Zn were on average 10 to 12% too small with the usual potentials, and 2 to 4% with semicore ones, which free the next s and p shells. With either they were about 4% too small at O, and 3% too large at H. In four cells of amorphous InGaZnO₄, semicore potentials raised In's by 10%, Ga's by 9% and Zn's by 4%. No value here is corrected for that. In five defects' cells with the usual potentials, a cutoff of 600 eV or four k-points moved an element's in r²SCAN by under 1% on average. No larger cell was tried, and no second code has repeated a film.", "lab_check": "Against seven measured couplings of Zn, Ga and O in crystalline oxides and hydroxides, r²SCAN's median miss was 20%, which misses our bar of 15%, LAK's 20% and HSE06's 18%. r²SCAN's were 20 to 26% too small at three Ga, 43% at the one Zn, and up to 17% too large at three O. With semicore potentials, which we tried afterwards, its median miss was 18%. We found none at In or H, or in a film.", "series": "Quadrupole couplings: added H atoms in amorphous In–Ga oxide (In:Ga = 1:1)", "cell": {"name": "cell 6, site 122", "atoms_with_no_defect": "In36 Ga36 O108", "side_Å": 13.23, "film's_density_g/cm³": 6.02}, "charge": "−1", "hydrogen_is": "a hydroxyl", "atoms_within_4_Å_of_the_defect_or_described_below,_by_their_numbers_in_this_cell,_xyz_in_Å": "H 180: 0.00 0.00 0.00; O 101: -0.54 0.41 0.71; O 163: -1.01 -0.60 -1.78; In 2: -2.06 1.15 -0.66; Ga 39: -0.62 -1.25 2.22; In 3: 0.60 1.83 2.00; O 83: -0.83 -2.52 0.91; O 175: 2.04 0.58 -1.91; O 93: 1.23 -2.40 -1.21; O 122: 2.44 1.29 1.17; O 178: 0.93 -0.45 2.82; Ga 48: -0.63 -2.48 -1.82; Ga 46: 2.41 -1.20 -1.92; O 87: 0.15 3.29 0.47; O 170: -3.46 -0.91 0.34; In 30: 2.95 -0.79 1.91; Ga 51: 0.79 -3.53 0.39; O 162: -2.07 -0.42 3.04; O 88: 2.04 -2.70 1.54; O 116: -3.04 1.76 1.22; O 133: 3.69 -0.90 -0.55; In 31: -1.22 0.36 -3.64; In 0: 3.58 1.31 -0.58; O 115: -0.03 2.12 -3.29; Ga 37: -3.45 0.10 1.92; Ga 64: -3.90 1.05 -2.50", "about_this_form": ["Its H is bonded as at charge +1, and metals nearby trap the two further electrons. Except in Ga-rich films with no In, such forms nearly always lie over their site's form at +1 in HSE06, even with the Fermi level at the conduction edge."], "nuclei": [{"nucleus": "²H of atom 180", "is": "a hydroxyl's H", "neighbours_(and_how_many_O_each_metal_has)": "nearest O at 0.976 and 2.14 Å; its O has In at 2.18 Å (4 O), In at 2.24 Å (6 O), Ga at 2.24 Å (5 O)", "C_Q_MHz": {"r²SCAN": 0.271, "LAK": 0.271, "HSE06": 0.272}, "η": {"r²SCAN": 0.05, "LAK": 0.05, "HSE06": 0.05}}, {"nucleus": "¹⁷O of atom 101", "is": "a hydroxyl's O", "neighbours_(and_how_many_O_each_metal_has)": "In at 2.18 Å (4 O), In at 2.24 Å (6 O), Ga at 2.24 Å (5 O); H at 0.976 Å", "from_the_defect_Å": 0.98, "in_the_perfect_film": "Ga at 1.91 Å (5 O), In at 2.04 Å (5 O), In at 2.13 Å (6 O)", "moved_from_there_Å": 0.16, "in_the_perfect_film_in_r²SCAN": {"C_Q_MHz": 4.79, "η": 0.7}, "C_Q_MHz": {"r²SCAN": -5.65, "LAK": -5.96, "HSE06": -5.59}, "η": {"r²SCAN": 0.54, "LAK": 0.47, "HSE06": 0.56}}, {"nucleus": "¹¹⁵In of atom 2", "is": "a metal with a share of the trapped electrons", "neighbours": "O at 2.18, 2.20, 2.27 and 2.33 Å; nearest metal Ga at 2.60 Å", "from_the_defect_Å": 2.45, "in_the_perfect_film": "O at 2.04, 2.08, 2.14, 2.20 and 2.24 Å; nearest metal In at 3.24 Å", "moved_from_there_Å": 0.78, "s_electrons_gained_in_r²SCAN": 0.11, "in_the_perfect_film_in_r²SCAN": {"C_Q_MHz": 314, "η": 0.75}, "C_Q_MHz": {"r²SCAN": -327, "LAK": -336, "HSE06": -347}, "η": {"r²SCAN": 0.9, "LAK": 0.85, "HSE06": 0.88}}, {"nucleus": "⁷¹Ga of atom 64", "is": "a metal with a share of the trapped electrons", "neighbours": "O at 1.86, 1.87 and 1.91 Å; nearest metal In at 2.60 Å", "from_the_defect_Å": 4.75, "in_the_perfect_film": "O at 1.83, 1.83, 1.87 and 1.88 Å; nearest metal In at 2.94 Å", "moved_from_there_Å": 0.15, "s_electrons_gained_in_r²SCAN": 0.1, "in_the_perfect_film_in_r²SCAN": {"C_Q_MHz": 22.0, "η": 0.4}, "C_Q_MHz": {"r²SCAN": -8.5, "LAK": -10.2, "HSE06": -9.0}, "η": {"r²SCAN": 0.52, "LAK": 0.51, "HSE06": 0.55}}], "other_atoms_within_4_Å": {"columns": "the atom (and its neighbours), its distance from the defect in Å, C_Q in MHz in the perfect film in r²SCAN, the same here in r²SCAN, LAK and HSE06, and η here in r²SCAN", "rows": ["O 163 (In2Ga) 2.14 2.73 4.85 4.53 5.08 0.77", "Ga 39 (5 O) 2.62 -15.7 27.9 28.4 28.9 0.68", "In 3 (6 O) 2.78 267 -215 -216 -225 0.55", "O 83 (Ga3) 2.81 3.97 3.72 3.53 3.80 0.75", "O 175 (InGa2) 2.86 4.02 3.76 3.41 3.99 0.69", "O 93 (Ga3) 2.95 5.17 3.81 3.56 3.95 0.98", "O 122 (In3Ga) 3.00 -2.46 -2.28 -2.04 -2.47 0.48", "O 178 (In2Ga2) 3.00 -2.11 -2.59 -2.47 -2.70 0.75", "Ga 48 (5 O, was 4 O) 3.14 26.3 20.5 20.6 21.1 0.27", "Ga 46 (4 O) 3.30 16.6 21.3 21.3 22.1 0.46", "O 87 (In2Ga, was In3Ga) 3.33 -3.84 5.49 5.07 5.76 0.65", "O 170 (InGa2) 3.60 -6.01 -6.13 -5.88 -6.28 0.82", "In 30 (7 O, was 6 O) 3.60 210 197 195 207 0.34", "Ga 51 (6 O) 3.64 -22.0 -23.1 -23.3 -24.0 0.21", "O 162 (InGa2) 3.71 4.98 5.05 4.73 5.23 0.10", "O 88 (InGa2) 3.72 4.30 4.09 3.82 4.28 0.02", "O 116 (InGa2) 3.72 4.49 4.72 4.36 4.90 0.46", "O 133 (In3Ga, was In2Ga) 3.84 3.29 2.73 2.44 2.94 0.17", "In 31 (5 O) 3.85 422 196 191 202 0.42", "In 0 (5 O) 3.86 -114 -165 -164 -175 0.32", "O 115 (In2Ga) 3.91 4.82 5.65 5.21 5.96 0.34", "Ga 37 (4 O) 3.94 17.5 19.1 19.0 19.5 0.89"]}, "run_times": ["r²SCAN ground state, with core levels and field gradients, in VASP, 2 runs (180 to 181 atoms): 664 to 713 s each on 16 vCPUs (AMD EPYC).", "LAK ground state, with core levels and field gradients, in VASP (181 atoms): 1,011 s on 16 vCPUs (Intel Xeon).", "HSE06 ground state, with core levels and field gradients, in VASP (181 atoms): 3,090 s on 16 vCPUs (AMD EPYC)."]}